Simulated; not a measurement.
{"formula": "Y6Pt2Te3Se", "space_group": "C2/m", "property": "band gap", "method": {"name": "HSE06, without phonons or spin–orbit coupling, but for the values that name the coupling", "program": "dft", "known_error": "In our tests HSE06 closed several narrow gaps, of up to 0.3 eV, and an optical one of 0.75 eV. A zero can also be false where the real crystal has a lower symmetry."}, "notes": ["The calculation keeps the crystal's symmetry, so it could miss a gap that needs orbitals or charges to order, or atoms to pair."], "structure": {"cell": {"a": 7.19, "b": 12.48, "c": 7.589, "beta": 108.34}, "sites": [["Y", "4i", 0.2236, 0, 0.2152], ["Y", "8j", 0.247, 0.326, 0.2169], ["Pt", "4g", 0, 0.1677, 0], ["Te", "2c", 0, 0, 0.5], ["Te", "4h", 0, 0.3391, 0.5], ["Se", "2b", 0, 0.5, 0]], "relaxed_in": "r²SCAN+rVV10", "starting_structure": "a calculated one from the Alexandria database"}, "values": {"band_gap_eV": 0.0, "band_gap_with_spin_orbit_eV": 0.0}, "ground_state": {"method": "r²SCAN+rVV10", "program": "dft", "energy_above_hull_meV_per_atom": 29, "band_gap_eV": 0.0, "band_gap_with_spin_orbit_eV": 0.0, "magnetic_order": "none"}, "notes_on_the_results": {"notes": ["When HSE06 is made self-consistent with spin–orbit coupling, there is still no gap.", "The remaining notes are on the crystal's structure and ground state.", "Spin–orbit coupling takes the ground state's density of states at the Fermi level from 0.50 to 0.40 per eV per atom."]}, "run_times": {"this_property": ["HSE06 single point with band energies (12 atoms, 4×4×4 k-mesh, bands at 9 k-points): 35 s on 32 vCPUs (AMD EPYC).", "HSE06 single point (12 atoms, 4×4×4 k-mesh): 25 s on 32 vCPUs (AMD EPYC).", "r²SCAN+SOC single point with band energies (12 atoms, 100 k-points, with a search for the band edges over many further k-points): 25 s on 16 vCPUs (AMD EPYC).", "HSE06+SOC single point with band energies (12 atoms, 4×4×4 k-mesh, bands at 3 k-points): 5.5 min on 32 vCPUs (AMD EPYC).", "r²SCAN single point (12 atoms, 30 k-points): 9 s on 4 vCPUs (AMD EPYC).", "r²SCAN single point (12 atoms, 294 k-points): 14 s on 16 vCPUs (AMD EPYC).", "r²SCAN single point with band energies (12 atoms, 160 k-points, bands at 209 k-points): 29 s on 16 vCPUs (AMD EPYC).", "Together these used 3.8 vCPU-hours."]}}